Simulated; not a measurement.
{"material": "amorphous Zr₀.₇Al₀.₃O₁.₈₅ on Ge", "family": "amorphous insulators on silicon, germanium and other cubic channels", "design": {"channel": "Ge", "host": "Zr", "guest": "Al", "share": 0.3, "nitrogen": 0}, "what": "one periodic stack of amorphous Zr₀.₇Al₀.₃O₁.₈₅ and Ge(001), with two interfaces", "formula": "Al14Zr32Ge88O101", "method": "A stack is periodic, with two abrupt interfaces on Ge(001), and has no native oxide, interlayer, hydrogen or fixed charge. The insulator has just enough extra anions to take the electrons of the faces' cut bonds. The insulator was melted and quenched between the faces by the learned potential PET-MAD, with every mass set to 25 u, under restraints that keep the channel whole, its back bonds free of anions, the anions apart and the film unpolarised. Then r²SCAN relaxed it for up to about eight steps at one k-point, with the channel's inner planes held, and lined up the two sides by the potentials at their atoms. The insulator's edges are medians over 6 cells of the glass alone, which PET-MAD quenched and r²SCAN relaxed. They are from PBE0 with 1/ε∞ of exact exchange, in one snapshot of PET-MAD's zero-point and 300 K vibrations. The channel's edges are HSE06's at r²SCAN's lattice, with the valence edge raised as spin–orbit coupling raises r²SCAN's. The code is our DFT code, but for the channel's lattice and spin–orbit shift and the glass's ε∞, which are VASP's.", "check_against_measurements": {"summary": "This method failed its check, against internal photoemission from one group on 12 channels and photoemission from seven groups on silicon. Between channels, a change in the insulator's conduction edge over the channel's valence edge was 0.68 eV off (root mean square), where 0.5 was allowed and predicting no change gives 0.70. A change of insulator was 0.69 eV off for electrons, against 0.64, and 0.87 for holes, against 0.92. Without silica, both were about twice as far off as predicting no change. Against internal photoemission, the conduction edges of insulators other than silica lay 0.5 eV too low on silicon, on average, and 0.5 eV too high on germanium. Barriers for holes were 0.7 eV too high on average, and Al₂O₃'s and HfO₂'s on silicon 0.9 to 2.3 eV too high. Nine of the alloy channels weren't compared, SiGe among them. The channel's gap, which the barrier for electrons subtracts, is unchecked, as are the density, the permittivity and the bonds.", "properties": {}}, "caveats": ["The potential feels no long-range field, and it sets where the ions near the interface end up, and so the interface's dipole. Melting eight pairs again in r²SCAN moved their mean barriers by up to 0.7 eV, and the standard errors leave that out.", "A stack has a gap if r²SCAN gives it over 0.3 eV at its one k-point. The others are averaged in, and the mean is unsound if they are the majority.", "By our own rule, a cell is partly crystallised if its cations' strongest Bragg peak is over half a perfect crystal's. Glassy ones have 0.15 to 0.4 of it, and some lie between.", "The hybrid's gaps of these glasses can miss those of real films by about 2 eV either way. Silica's is 9.9 eV against a measured 8.9 (Afanas'ev and Stesmans, 2000)."], "this_stack": {"electron_barrier_ev": 1.874, "hole_barrier_ev": 3.538, "r2scan_gap_at_one_k_point_ev": 0.686}, "mean_of_all_stacks": {"electron_barrier_ev": 2.388, "hole_barrier_ev": 3.024, "percent_with_a_gap": 100.0}, "partly_crystallised": false, "strongest_bragg_peak_of_the_cations": 0.422, "mean_atom_of_the_channel_faces": {"bonds_to_insulator_anions": 2.062, "bonds_to_insulator_cations": 0.062, "bonds_along_the_face": 0.0, "share_with_under_four_bonds": 0.0}, "largest_force_left_ev_angstrom": 0.07, "quench_ps": 13.8, "structure_from_learned_potential": {"lattice_angstrom": [[11.361, 0.0, 0.0], [0.0, 11.361, 0.0], [0.0, 0.0, 31.639]], "sites_fractional": [["Ge", 0.9938, 0.9819, 0.4457], ["Ge", 0.2721, 0.2681, 0.4483], ["Ge", 0.9858, 0.4703, 0.4527], ["Ge", 0.2641, 0.7683, 0.4481], ["Ge", 0.4804, 0.9731, 0.454], ["Ge", 0.7692, 0.2621, 0.449], ["Ge", 0.4789, 0.4826, 0.4522], ["Ge", 0.7843, 0.7747, 0.4554], ["Ge", 0.1266, 0.3724, 0.4044], ["Ge", 0.3808, 0.1209, 0.4068], ["Ge", 0.127, 0.871, 0.4011], ["Ge", 0.3767, 0.6254, 0.4059], ["Ge", 0.6243, 0.3749, 0.4071], ["Ge", 0.8786, 0.1245, 0.4041], ["Ge", 0.6295, 0.8701, 0.4093], ["Ge", 0.8807, 0.6247, 0.4094], ["Ge", 0.0012, 0.2493, 0.3593], ["Ge", 0.2523, 0.0026, 0.36], ["Ge", 0.9989, 0.7447, 0.3597], ["Ge", 0.2498, 0.5022, 0.3605], ["Ge", 0.5017, 0.2489, 0.361], ["Ge", 0.7477, 0.9991, 0.3614], ["Ge", 0.5035, 0.7499, 0.3614], ["Ge", 0.7506, 0.5024, 0.3625], ["Ge", 0.125, 0.125, 0.3142], ["Ge", 0.375, 0.375, 0.3142], ["Ge", 0.125, 0.625, 0.3142], ["Ge", 0.375, 0.875, 0.3142], ["Ge", 0.625, 0.125, 0.3142], ["Ge", 0.875, 0.375, 0.3142], ["Ge", 0.625, 0.625, 0.3142], ["Ge", 0.875, 0.875, 0.3142], ["Ge", 0.0, 0.0, 0.2693], ["Ge", 0.25, 0.25, 0.2693], ["Ge", 0.0, 0.5, 0.2693], ["Ge", 0.25, 0.75, 0.2693], ["Ge", 0.5, 0.0, 0.2693], ["Ge", 0.75, 0.25, 0.2693], ["Ge", 0.5, 0.5, 0.2693], ["Ge", 0.75, 0.75, 0.2693], ["Ge", 0.125, 0.375, 0.2244], ["Ge", 0.375, 0.125, 0.2244], ["Ge", 0.125, 0.875, 0.2244], ["Ge", 0.375, 0.625, 0.2244], ["Ge", 0.625, 0.375, 0.2244], ["Ge", 0.875, 0.125, 0.2244], ["Ge", 0.625, 0.875, 0.2244], ["Ge", 0.875, 0.625, 0.2244], ["Ge", 0.0, 0.25, 0.1795], ["Ge", 0.25, 0.0, 0.1795], ["Ge", 0.0, 0.75, 0.1795], ["Ge", 0.25, 0.5, 0.1795], ["Ge", 0.5, 0.25, 0.1795], ["Ge", 0.75, 0.0, 0.1795], ["Ge", 0.5, 0.75, 0.1795], ["Ge", 0.75, 0.5, 0.1795], ["Ge", 0.125, 0.125, 0.1347], ["Ge", 0.375, 0.375, 0.1347], ["Ge", 0.125, 0.625, 0.1347], ["Ge", 0.375, 0.875, 0.1347], ["Ge", 0.625, 0.125, 0.1347], ["Ge", 0.875, 0.375, 0.1347], ["Ge", 0.625, 0.625, 0.1347], ["Ge", 0.875, 0.875, 0.1347], ["Ge", 0.9964, 0.0065, 0.0882], ["Ge", 0.2623, 0.239, 0.0886], ["Ge", 0.9983, 0.5024, 0.0907], ["Ge", 0.2491, 0.7591, 0.0891], ["Ge", 0.5064, 0.9946, 0.087], ["Ge", 0.7481, 0.2526, 0.0898], ["Ge", 0.4939, 0.5082, 0.0904], ["Ge", 0.7536, 0.7491, 0.0871], ["Ge", 0.1401, 0.3845, 0.0533], ["Ge", 0.3789, 0.1038, 0.038], ["Ge", 0.123, 0.8836, 0.0434], ["Ge", 0.3918, 0.6532, 0.0457], ["Ge", 0.6167, 0.378, 0.0487], ["Ge", 0.867, 0.1279, 0.0425], ["Ge", 0.6399, 0.8778, 0.0391], ["Ge", 0.873, 0.6168, 0.0415], ["Ge", 0.014, 0.2616, 0.0112], ["Ge", 0.2608, 0.9611, 0.9872], ["Ge", 0.9971, 0.7552, 0.0003], ["Ge", 0.2535, 0.5271, 0.0122], ["Ge", 0.5374, 0.2233, 0.0028], ["Ge", 0.7657, 0.9981, 0.9886], ["Ge", 0.5381, 0.7401, 0.9907], ["Ge", 0.7213, 0.5053, 0.9992], ["Zr", 0.9648, 0.4788, 0.6633], ["O", 0.5275, 0.2927, 0.9511], ["O", 0.2114, 0.618, 0.8137], ["Al", 0.1635, 0.1121, 0.6769], ["O", 0.8682, 0.3741, 0.4658], ["O", 0.1077, 0.16, 0.9847], ["O", 0.198, 0.5379, 0.5743], ["O", 0.5212, 0.0069, 0.5058], ["O", 0.8172, 0.182, 0.6636], ["O", 0.9978, 0.8135, 0.6693], ["Zr", 0.3781, 0.867, 0.9001], ["O", 0.1273, 0.5001, 0.6955], ["Zr", 0.7806, 0.5554, 0.7525], ["Zr", 0.5103, 0.1078, 0.7353], ["Zr", 0.9867, 0.8908, 0.6114], ["O", 0.3987, 0.2309, 0.8681], ["Zr", 0.4695, 0.5644, 0.6789], ["O", 0.8784, 0.3872, 0.7159], ["O", 0.7747, 0.0049, 0.9301], ["O", 0.6327, 0.6182, 0.9757], ["Zr", 0.9709, 0.155, 0.8591], ["O", 0.9504, 0.524, 0.5989], ["O", 0.1287, 0.1915, 0.8919], ["O", 0.0069, 0.0406, 0.5756], ["O", 0.3808, 0.7128, 0.6869], ["O", 0.8057, 0.9525, 0.6466], ["O", 0.6074, 0.1231, 0.8814], ["O", 0.6174, 0.0457, 0.7913], ["O", 0.8851, 0.8891, 0.4676], ["O", 0.8869, 0.3071, 0.82], ["O", 0.9873, 0.9945, 0.8832], ["O", 0.7659, 0.8034, 0.8891], ["O", 0.7453, 0.8521, 0.8128], ["O", 0.0421, 0.4836, 0.5044], ["Zr", 0.9983, 0.3081, 0.7654], ["Al", 0.1843, 0.7001, 0.9368], ["O", 0.524, 0.092, 0.5949], ["O", 0.8693, 0.2407, 0.9084], ["O", 0.9628, 0.7631, 0.8536], ["O", 0.1315, 0.203, 0.7219], ["O", 0.1796, 0.9142, 0.8016], ["O", 0.0253, 0.9798, 0.7377], ["O", 0.2388, 0.5772, 0.9084], ["O", 0.9698, 0.4989, 0.7736], ["O", 0.4037, 0.2667, 0.7333], ["O", 0.4338, 0.345, 0.5771], ["Zr", 0.7918, 0.7626, 0.6631], ["O", 0.7826, 0.4353, 0.6414], ["O", 0.8054, 0.0937, 0.8385], ["O", 0.6629, 0.1429, 0.9807], ["Zr", 0.877, 0.0459, 0.7038], ["Al", 0.518, 0.747, 0.6095], ["O", 0.8372, 0.8613, 0.7236], ["Al", 0.8967, 0.3904, 0.9264], ["O", 0.5044, 0.8225, 0.9457], ["O", 0.0993, 0.249, 0.5706], ["O", 0.0715, 0.1642, 0.8036], ["Zr", 0.4294, 0.2415, 0.6255], ["Zr", 0.5122, 0.3926, 0.7613], ["O", 0.2842, 0.2756, 0.9375], ["Al", 0.134, 0.2564, 0.9421], ["O", 0.8614, 0.1722, 0.7513], ["Zr", 0.1272, 0.5586, 0.7585], ["Zr", 0.4551, 0.9513, 0.561], ["O", 0.884, 0.3293, 0.5649], ["O", 0.5233, 0.9283, 0.8607], ["O", 0.7695, 0.1377, 0.587], ["Zr", 0.694, 0.9634, 0.865], ["O", 0.1174, 0.8068, 0.5856], ["Al", 0.799, 0.4609, 0.5862], ["Zr", 0.1259, 0.7734, 0.8302], ["O", 0.6329, 0.2469, 0.7369], ["O", 0.5989, 0.2501, 0.649], ["O", 0.7103, 0.4099, 0.7874], ["O", 0.6249, 0.7244, 0.6557], ["O", 0.4585, 0.8837, 0.6291], ["Al", 0.7362, 0.7317, 0.5595], ["O", 0.485, 0.5901, 0.6127], ["Zr", 0.4604, 0.0877, 0.8339], ["Al", 0.5052, 0.3513, 0.8544], ["O", 0.0752, 0.0222, 0.4897], ["O", 0.2038, 0.7967, 0.8862], ["O", 0.7719, 0.4023, 0.9601], ["Zr", 0.1796, 0.0549, 0.7674], ["O", 0.4544, 0.4609, 0.8163], ["O", 0.6176, 0.4802, 0.713], ["O", 0.3879, 0.7695, 0.5671], ["Zr", 0.7254, 0.3279, 0.6861], ["O", 0.3661, 0.8722, 0.4693], ["O", 0.1677, 0.3837, 0.7659], ["Zr", 0.2294, 0.7026, 0.5563], ["O", 0.0251, 0.0663, 0.6557], ["Zr", 0.9173, 0.8667, 0.9147], ["O", 0.376, 0.4948, 0.7321], ["Al", 0.8142, 0.7331, 0.8409], ["Zr", 0.0668, 0.427, 0.5622], ["Zr", 0.7285, 0.2135, 0.796], ["O", 0.7074, 0.5829, 0.5729], ["O", 0.8481, 0.7728, 0.599], ["O", 0.3202, 0.0222, 0.8656], ["O", 0.6814, 0.7005, 0.7472], ["Zr", 0.6626, 0.0777, 0.6371], ["O", 0.2952, 0.0239, 0.5611], ["O", 0.8874, 0.8748, 0.9813], ["Al", 0.3979, 0.3787, 0.9401], ["O", 0.3938, 0.4042, 0.66], ["Al", 0.9978, 0.8303, 0.7251], ["O", 0.6119, 0.8182, 0.5724], ["O", 0.0319, 0.7498, 0.9436], ["O", 0.0217, 0.3573, 0.9589], ["O", 0.6682, 0.3537, 0.8689], ["Al", 0.7929, 0.4424, 0.8415], ["O", 0.6858, 0.0268, 0.71], ["O", 0.7284, 0.2005, 0.4971], ["O", 0.1516, 0.6208, 0.9866], ["O", 0.3643, 0.0779, 0.7778], ["O", 0.7863, 0.5958, 0.8188], ["O", 0.3683, 0.4594, 0.9843], ["O", 0.203, 0.7114, 0.4947], ["Zr", 0.1542, 0.1031, 0.5367], ["O", 0.4437, 0.4484, 0.8944], ["O", 0.7589, 0.7248, 0.5057], ["O", 0.4723, 0.0719, 0.6761], ["O", 0.4204, 0.721, 0.8672], ["O", 0.22, 0.2197, 0.4966], ["Zr", 0.5376, 0.4819, 0.5624], ["O", 0.2425, 0.9924, 0.7012], ["O", 0.3742, 0.3746, 0.4664], ["O", 0.4986, 0.9052, 0.7362], ["Al", 0.2878, 0.1499, 0.8984], ["O", 0.0576, 0.7295, 0.7603], ["O", 0.3037, 0.0343, 0.9405], ["Zr", 0.6716, 0.877, 0.7547], ["Zr", 0.2665, 0.3525, 0.7051], ["O", 0.672, 0.369, 0.565], ["Zr", 0.9477, 0.189, 0.608], ["O", 0.8865, 0.4785, 0.8836], ["O", 0.2653, 0.2133, 0.6546], ["Zr", 0.3459, 0.573, 0.8602], ["O", 0.5148, 0.5328, 0.5034], ["O", 0.2784, 0.8172, 0.9614], ["O", 0.5425, 0.2524, 0.8086], ["Zr", 0.391, 0.892, 0.6862], ["Al", 0.7521, 0.2469, 0.5478], ["O", 0.8628, 0.6188, 0.6951], ["Zr", 0.69, 0.2281, 0.9196], ["O", 0.0173, 0.3246, 0.6429]]}, "structure_after_r2scan": {"lattice_angstrom": [[11.361, 0.0, 0.0], [0.0, 11.361, 0.0], [0.0, 0.0, 31.639]], "sites_fractional": [["Ge", 0.9882, 0.9791, 0.4432], ["Ge", 0.2693, 0.2636, 0.447], ["Ge", 0.9806, 0.4672, 0.4513], ["Ge", 0.2623, 0.7636, 0.4483], ["Ge", 0.4769, 0.9708, 0.4526], ["Ge", 0.7644, 0.2608, 0.4465], ["Ge", 0.4736, 0.4798, 0.4487], ["Ge", 0.7794, 0.772, 0.4532], ["Ge", 0.124, 0.3701, 0.4047], ["Ge", 0.3786, 0.1186, 0.4061], ["Ge", 0.1255, 0.8682, 0.4015], ["Ge", 0.3725, 0.6239, 0.4046], ["Ge", 0.6218, 0.3742, 0.4056], ["Ge", 0.8762, 0.124, 0.4031], ["Ge", 0.6261, 0.869, 0.4088], ["Ge", 0.8792, 0.6233, 0.4089], ["Ge", 0.0002, 0.2487, 0.3585], ["Ge", 0.2506, 0.9999, 0.3593], ["Ge", 0.9981, 0.7435, 0.359], ["Ge", 0.2468, 0.4995, 0.3596], ["Ge", 0.4997, 0.2474, 0.3599], ["Ge", 0.746, 0.9975, 0.3604], ["Ge", 0.5013, 0.749, 0.3604], ["Ge", 0.75, 0.5015, 0.3613], ["Ge", 0.125, 0.125, 0.3142], ["Ge", 0.375, 0.375, 0.3142], ["Ge", 0.125, 0.625, 0.3142], ["Ge", 0.375, 0.875, 0.3142], ["Ge", 0.625, 0.125, 0.3142], ["Ge", 0.875, 0.375, 0.3142], ["Ge", 0.625, 0.625, 0.3142], ["Ge", 0.875, 0.875, 0.3142], ["Ge", 0.0, 0.0, 0.2693], ["Ge", 0.25, 0.25, 0.2693], ["Ge", 0.0, 0.5, 0.2693], ["Ge", 0.25, 0.75, 0.2693], ["Ge", 0.5, 0.0, 0.2693], ["Ge", 0.75, 0.25, 0.2693], ["Ge", 0.5, 0.5, 0.2693], ["Ge", 0.75, 0.75, 0.2693], ["Ge", 0.125, 0.375, 0.2244], ["Ge", 0.375, 0.125, 0.2244], ["Ge", 0.125, 0.875, 0.2244], ["Ge", 0.375, 0.625, 0.2244], ["Ge", 0.625, 0.375, 0.2244], ["Ge", 0.875, 0.125, 0.2244], ["Ge", 0.625, 0.875, 0.2244], ["Ge", 0.875, 0.625, 0.2244], ["Ge", 0.0, 0.25, 0.1795], ["Ge", 0.25, 0.0, 0.1795], ["Ge", 0.0, 0.75, 0.1795], ["Ge", 0.25, 0.5, 0.1795], ["Ge", 0.5, 0.25, 0.1795], ["Ge", 0.75, 0.0, 0.1795], ["Ge", 0.5, 0.75, 0.1795], ["Ge", 0.75, 0.5, 0.1795], ["Ge", 0.125, 0.125, 0.1347], ["Ge", 0.375, 0.375, 0.1347], ["Ge", 0.125, 0.625, 0.1347], ["Ge", 0.375, 0.875, 0.1347], ["Ge", 0.625, 0.125, 0.1347], ["Ge", 0.875, 0.375, 0.1347], ["Ge", 0.625, 0.625, 0.1347], ["Ge", 0.875, 0.875, 0.1347], ["Ge", 0.9946, 0.0078, 0.0878], ["Ge", 0.2582, 0.2411, 0.0882], ["Ge", 0.9967, 0.5022, 0.0903], ["Ge", 0.2477, 0.7604, 0.0892], ["Ge", 0.5031, 0.9965, 0.0869], ["Ge", 0.7455, 0.2529, 0.0895], ["Ge", 0.4923, 0.5083, 0.0906], ["Ge", 0.7517, 0.7494, 0.0867], ["Ge", 0.1338, 0.3825, 0.0508], ["Ge", 0.3715, 0.103, 0.0374], ["Ge", 0.1164, 0.8801, 0.0426], ["Ge", 0.3843, 0.6486, 0.0455], ["Ge", 0.6113, 0.3763, 0.0479], ["Ge", 0.8598, 0.1258, 0.0413], ["Ge", 0.6305, 0.8746, 0.0389], ["Ge", 0.8671, 0.6131, 0.0403], ["Ge", 0.0067, 0.2557, 0.0105], ["Ge", 0.25, 0.9616, 0.9864], ["Ge", 0.9864, 0.7553, 0.0003], ["Ge", 0.2446, 0.5273, 0.0109], ["Ge", 0.5265, 0.2242, 0.0022], ["Ge", 0.7534, 0.9964, 0.9889], ["Ge", 0.5266, 0.7378, 0.9908], ["Ge", 0.7112, 0.5046, 0.9982], ["Zr", 0.9474, 0.4774, 0.6604], ["O", 0.5108, 0.2911, 0.9498], ["O", 0.1939, 0.6203, 0.8112], ["Al", 0.1459, 0.117, 0.6743], ["O", 0.862, 0.3726, 0.4638], ["O", 0.0942, 0.1527, 0.9821], ["O", 0.1782, 0.5373, 0.5761], ["O", 0.5137, 0.0047, 0.5052], ["O", 0.802, 0.1791, 0.6603], ["O", 0.9777, 0.8134, 0.667], ["Zr", 0.3644, 0.864, 0.8997], ["O", 0.1104, 0.5016, 0.6932], ["Zr", 0.7606, 0.5562, 0.7501], ["Zr", 0.4898, 0.1127, 0.7342], ["Zr", 0.9633, 0.888, 0.6083], ["O", 0.3837, 0.2268, 0.8665], ["Zr", 0.4635, 0.565, 0.674], ["O", 0.8661, 0.3839, 0.7124], ["O", 0.7593, 0.9972, 0.93], ["O", 0.6228, 0.6178, 0.975], ["Zr", 0.9523, 0.1516, 0.8566], ["O", 0.9291, 0.5221, 0.5964], ["O", 0.1123, 0.1833, 0.8895], ["O", 0.9888, 0.037, 0.5731], ["O", 0.3847, 0.7255, 0.6692], ["O", 0.788, 0.9491, 0.6446], ["O", 0.596, 0.1238, 0.8795], ["O", 0.5972, 0.0454, 0.788], ["O", 0.8779, 0.8882, 0.4646], ["O", 0.8672, 0.3057, 0.8173], ["O", 0.9634, 0.9914, 0.8812], ["O", 0.7506, 0.7992, 0.888], ["O", 0.7276, 0.8524, 0.8114], ["O", 0.0335, 0.4812, 0.5037], ["Zr", 0.9813, 0.308, 0.7628], ["Al", 0.17, 0.6992, 0.9354], ["O", 0.5059, 0.1008, 0.5909], ["O", 0.8509, 0.2394, 0.9055], ["O", 0.946, 0.7609, 0.8515], ["O", 0.1127, 0.2065, 0.7193], ["O", 0.157, 0.918, 0.7997], ["O", 0.0087, 0.9812, 0.7341], ["O", 0.2189, 0.5768, 0.9054], ["O", 0.9492, 0.4972, 0.7715], ["O", 0.3825, 0.2726, 0.7326], ["O", 0.4144, 0.346, 0.5737], ["Zr", 0.7738, 0.7593, 0.6614], ["O", 0.7652, 0.4317, 0.6396], ["O", 0.7885, 0.0911, 0.8349], ["O", 0.6506, 0.1435, 0.979], ["Zr", 0.859, 0.0456, 0.7006], ["Al", 0.4977, 0.7473, 0.6116], ["O", 0.8189, 0.863, 0.7222], ["Al", 0.8822, 0.388, 0.9245], ["O", 0.492, 0.8189, 0.9452], ["O", 0.0812, 0.2446, 0.5669], ["O", 0.0513, 0.164, 0.8007], ["Zr", 0.4129, 0.2448, 0.6224], ["Zr", 0.4948, 0.396, 0.7587], ["O", 0.2665, 0.2725, 0.935], ["Al", 0.1167, 0.2497, 0.9396], ["O", 0.8395, 0.1727, 0.7478], ["Zr", 0.1055, 0.5594, 0.7568], ["Zr", 0.4463, 0.9523, 0.5599], ["O", 0.8648, 0.3237, 0.5628], ["O", 0.512, 0.9268, 0.8597], ["O", 0.7512, 0.1298, 0.5847], ["Zr", 0.6813, 0.9624, 0.8651], ["O", 0.0902, 0.8014, 0.5818], ["Al", 0.7805, 0.4535, 0.584], ["Zr", 0.1087, 0.7751, 0.8288], ["O", 0.6125, 0.249, 0.7348], ["O", 0.5834, 0.2459, 0.6471], ["O", 0.6918, 0.4102, 0.7853], ["O", 0.6125, 0.7038, 0.6533], ["O", 0.4977, 0.9049, 0.6305], ["Al", 0.7156, 0.7235, 0.5565], ["O", 0.4693, 0.5851, 0.6078], ["Zr", 0.4463, 0.0849, 0.8326], ["Al", 0.4867, 0.3497, 0.8518], ["O", 0.0685, 0.0175, 0.488], ["O", 0.1882, 0.7972, 0.8844], ["O", 0.7567, 0.4022, 0.9575], ["Zr", 0.1624, 0.0558, 0.7645], ["O", 0.4358, 0.4603, 0.8136], ["O", 0.6057, 0.4794, 0.7106], ["O", 0.3614, 0.7847, 0.579], ["Zr", 0.7112, 0.3212, 0.684], ["O", 0.3632, 0.8698, 0.4682], ["O", 0.15, 0.3864, 0.7634], ["Zr", 0.2156, 0.7013, 0.5589], ["O", 0.0086, 0.0693, 0.6531], ["Zr", 0.9004, 0.863, 0.9147], ["O", 0.3656, 0.5041, 0.7271], ["Al", 0.797, 0.7327, 0.8392], ["Zr", 0.0502, 0.4239, 0.5617], ["Zr", 0.7108, 0.2139, 0.7938], ["O", 0.6918, 0.5739, 0.5687], ["O", 0.824, 0.7689, 0.5973], ["O", 0.3072, 0.0177, 0.8638], ["O", 0.6631, 0.7028, 0.7447], ["Zr", 0.6385, 0.0696, 0.6348], ["O", 0.2832, 0.0199, 0.5607], ["O", 0.8761, 0.8732, 0.9811], ["Al", 0.3807, 0.3747, 0.9378], ["O", 0.3844, 0.4035, 0.6576], ["Al", 0.9788, 0.8312, 0.7227], ["O", 0.5851, 0.8007, 0.5675], ["O", 0.0184, 0.7487, 0.9432], ["O", 0.0063, 0.3507, 0.9568], ["O", 0.6488, 0.3548, 0.8665], ["Al", 0.7745, 0.4421, 0.8395], ["O", 0.6643, 0.0265, 0.707], ["O", 0.7168, 0.199, 0.4939], ["O", 0.1423, 0.6209, 0.9854], ["O", 0.347, 0.0782, 0.7765], ["O", 0.7679, 0.5958, 0.8166], ["O", 0.3542, 0.4611, 0.9804], ["O", 0.2092, 0.7075, 0.4968], ["Zr", 0.144, 0.0998, 0.5347], ["O", 0.4234, 0.4444, 0.8916], ["O", 0.7528, 0.7243, 0.5039], ["O", 0.4467, 0.0819, 0.6747], ["O", 0.4042, 0.7191, 0.8658], ["O", 0.2186, 0.2123, 0.4954], ["Zr", 0.5229, 0.4796, 0.5584], ["O", 0.2278, 0.9974, 0.6977], ["O", 0.3706, 0.3716, 0.4642], ["O", 0.4783, 0.9063, 0.732], ["Al", 0.2732, 0.1452, 0.8969], ["O", 0.0395, 0.7312, 0.7579], ["O", 0.2924, 0.0327, 0.939], ["Zr", 0.6529, 0.8795, 0.7531], ["Zr", 0.25, 0.358, 0.7019], ["O", 0.6525, 0.3607, 0.5638], ["Zr", 0.9296, 0.1851, 0.6044], ["O", 0.8708, 0.4749, 0.8811], ["O", 0.2463, 0.221, 0.6523], ["Zr", 0.3274, 0.5721, 0.858], ["O", 0.5053, 0.5345, 0.4998], ["O", 0.2644, 0.8178, 0.9589], ["O", 0.5243, 0.2513, 0.8062], ["Zr", 0.3828, 0.9043, 0.6803], ["Al", 0.732, 0.2395, 0.5457], ["O", 0.8464, 0.6184, 0.6936], ["Zr", 0.6727, 0.2314, 0.9188], ["O", 0.0025, 0.3272, 0.6373]]}, "definitions": "The barrier for holes is the channel's valence edge less the insulator's, and that for electrons is the insulator's conduction edge less the channel's. By our own rule, the glass's valence edge passes over one filled level for every 20 anions, which in oxides usually puts it 0.2 to 0.7 eV under the highest, and with nitrogen can put it further. Its conduction edge passes over up to as many empty levels that are spread over fewer than ten atoms.", "run_times": ["r²SCAN and HSE06 on the channel's crystal in our DFT code (8 atoms): 44 s on 16 vCPUs (Intel Xeon).", "melt, quench and vibrations of the glass with PET-MAD, 6 runs (114 atoms): 1,701 to 1,749 s each on 4 vCPUs (AMD EPYC).", "r²SCAN relaxation of the glass in our DFT code, 6 runs (114 atoms): 88 to 669 s each on 16 vCPUs (AMD EPYC).", "levels of the glass in our DFT code, once with HSE06 and twice with dielectric-dependent PBE0, 6 runs (114 atoms): 209 to 320 s each on 16 vCPUs (AMD EPYC).", "melt and quench of the insulator on the channel with PET-MAD, 10 runs (235 atoms): 766 to 2,426 s each on 16 vCPUs (AMD EPYC, Intel Xeon).", "r²SCAN relaxation of the stack in our DFT code, 10 runs (235 atoms): 238 to 971 s each on 16 vCPUs (AMD EPYC, Intel Xeon)."]}